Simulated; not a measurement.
{"formula": "BaCuSb", "space_group": "P6_3/mmc", "property": "Seebeck coefficient against doping and temperature", "of": {"carriers": "electrons"}, "method": {"name": "Boltzmann equation at a constant relaxation time, on r²SCAN's bands with spin–orbit coupling and without rVV10", "program": "The DFT code and BoltzTraP2 26.3.1", "known_error": "In our tests on six undoped semimetals at 300 K, it had the wrong sign in four, and missed the measured coefficients by 9 to 177 μV/K. In later tests with the DFT code on ScAs and WSi₂, whose bands overlap by over 1 eV, it had the right signs, and missed their small coefficients by up to 7 μV/K. Our only test on a doped crystal whose bands overlap by over 0.1 eV in r²SCAN was Cu₃SbSe₄, which is really a semiconductor, and there it missed measured coefficients by up to 340 μV/K. Our checks add no k-points between the lines that a note describes, so a value can occasionally be off by several times what they show, above all where many bands cross near an edge, as in a supercell."}, "notes": ["Each mass is that of one parabolic band with as many electrons and the same conductivity or Seebeck coefficient. Those are of the electrons alone, and count the undoped crystal's own among them.", "The values without an axis are for grains of all orientations side by side.", "While one sign of carrier conducts, the coefficient depends on how the relaxation time changes with energy, and not on its length. The second set of values has scattering in proportion to the density of states, which in doped crystals missed measurements by more, nearly always falling short, and sometimes had the wrong sign. Among undoped semimetals it had the measured sign in CoSi, NbP, NbAs, TaAs and ScAs, but on r²SCAN's bands not in Fe₂VAl.", "Doping only moves the Fermi level in the static crystal's bands, which is crude at 10²¹ per cm³. Phonon drag and polarons are left out, and whether the crystal can be so doped or so heated isn't calculated."], "caution": "Some of these results are doubtful; see the notes after them.", "values": {"net_doping_per_cm3": [1e+18, 1e+19, 1e+20, 1e+21], "seebeck_coefficient_microvolt_per_K": {"300 K": [-16, -19, -38, -43], "600 K": [-6, -10, -42, -81], "900 K": [3, 0, -30, -104]}, "seebeck_coefficient_with_scattering_by_density_of_states_microvolt_per_K": {"300 K": [57, 54, 23, 4], "600 K": [66, 66, 62, 6], "900 K": [62, 62, 66, 27]}, "seebeck_coefficient_by_axis_microvolt_per_K": {"a": {"300 K": [-10, -13, -33, -47], "600 K": [3, -1, -34, -87], "900 K": [12, 9, -22, -110]}, "c": {"300 K": [-54, -56, -63, -29], "600 K": [-64, -67, -85, -51], "900 K": [-66, -68, -85, -75]}}, "conductivity_over_relaxation_time_1e18_per_ohm_m_s": {"300 K": [11, 11, 13, 39], "600 K": [14, 14, 15, 39], "900 K": [18, 18, 19, 38]}, "conductivity_over_relaxation_time_by_axis_1e18_per_ohm_m_s": {"a": {"300 K": [14, 14, 16, 48], "600 K": [18, 18, 19, 49], "900 K": [24, 24, 24, 48]}, "c": {"300 K": [4.6, 4.7, 6.5, 22], "600 K": [5.5, 5.6, 6.9, 20], "900 K": [6.6, 6.7, 7.5, 17]}}, "undoped_seebeck_coefficient_microvolt_per_K": {"300 K": -16, "600 K": -6, "900 K": 3}, "undoped_seebeck_coefficient_with_scattering_by_density_of_states_microvolt_per_K": {"300 K": 57, "600 K": 66, "900 K": 62}, "undoped_seebeck_coefficient_by_axis_microvolt_per_K": {"a": {"300 K": -10, "600 K": 3, "900 K": 12}, "c": {"300 K": -54, "600 K": -64, "900 K": -66}}, "undoped_conductivity_over_relaxation_time_1e18_per_ohm_m_s": {"300 K": 11, "600 K": 14, "900 K": 18}, "undoped_conductivity_over_relaxation_time_by_axis_1e18_per_ohm_m_s": {"a": {"300 K": 14, "600 K": 18, "900 K": 24}, "c": {"300 K": 4.6, "600 K": 5.5, "900 K": 6.6}}, "undoped_carriers_of_each_sign_per_cm3": {"300 K": 6.6e+19, "600 K": 9.3e+19, "900 K": 1.4e+20}, "fermi_level_above_the_conduction_band_bottom_eV": {"300 K": [0.05, 0.05, 0.09, 0.28], "600 K": [0.02, 0.03, 0.07, 0.26], "900 K": [0.0, 0.0, 0.04, 0.23]}, "conductivity_mass_in_electron_masses": {"300 K": [0.5, 0.5, 0.53, 0.73], "600 K": [0.57, 0.57, 0.59, 0.75], "900 K": [0.66, 0.66, 0.67, 0.81]}, "seebeck_mass_in_electron_masses": {"300 K": [1.0, 1.0, 1.0, 1.6], "600 K": [1.1, 1.1, 1.1, 1.6], "900 K": [1.3, 1.3, 1.3, 1.6]}, "highest_power_factor_over_relaxation_time_1e10_W_per_m_K2_s": {"300 K": 7.4, "600 K": 25, "900 K": 41}, "doping_at_that_power_factor_per_cm3": {"300 K": 1e+21, "600 K": 1e+21, "900 K": 1e+21}, "seebeck_coefficient_at_that_power_factor_microvolt_per_K": {"300 K": -43, "600 K": -81, "900 K": -104}, "overlap_of_these_bands_eV": 0.29}, "structure": {"cell": {"a": 4.572, "c": 9.517}, "sites": [["Ba", "2a", 0, 0, 0], ["Cu", "2c", "1/3", "2/3", 0.25], ["Sb", "2d", "1/3", "2/3", 0.75]], "relaxed_in": "r²SCAN+rVV10", "starting_structure": "a calculated one from the Materials Project"}, "ground_state": {"method": "r²SCAN+rVV10", "program": "dft", "energy_above_hull_meV_per_atom": 0, "magnetic_order": "none"}, "notes_on_the_results": {"notes": ["The undoped crystal's own electrons and holes change the coefficient by 10 μV/K or more up to 10²⁰ per cm³ at 300 K, up to 10²⁰ at 600 K and up to 10²¹ at 900 K, and the second set's often at heavier doping and lower temperature too. Those values, of which some even have their sign reversed, hang on the overlap, and on giving electrons and holes the same relaxation time. r²SCAN can close a real gap. HSE06 gives these bands no gap.", "The bands have an overlap of 0.29 eV, against an overlap of 0.17 eV without spin–orbit coupling. A narrow gap or an overlap can change much with the method, and these results with it.", "Within 0.3 eV of their bottom, the conduction bands have minima at M (3 valleys) and at M (3 valleys, 0.28 eV higher). Valleys with a barrier of under 15 meV between them count as one. Where two bands cross, the interpolation can make the crossing look like a valley.", "The sums count the calculated bands' states within 1.2 eV of the band edges, with BoltzTraP2's limit on the Fermi function's argument (fd._FD_XMAX) set to 60. For the second set, our script finds the mean squared velocity at each energy in bins of 0.005 meV, on up to eight randomly shifted k-meshes.", "BoltzTraP2 interpolated the bands from 480 k-points that symmetry leaves distinct, and misses further points near the edges by about 1 meV. The crystal's lattice planes lie up to 9.5 Å apart, so each k-point near a band edge was put on a line of 16 across the zone, at right angles to those planes. As a check, the sums were repeated with lines of half as many, and with a Fourier series that is smoother from one line to the next, and on a coarser mesh of the interpolated bands, each time with other random shifts. That changes the given tables of Seebeck coefficients and conductivities by 1% or less, with a coefficient's size taken as at least 86 μV/K and at most 500.", "If the real crystal has a gap, even HSE06 may leave it too narrow or closed, since the structure was relaxed without one, which can move the bonds that set it.", "The undoped values hang on the overlap, and the coefficient above all on the assumption that electrons and holes have the same relaxation time. At 300 and 600 K the two sets disagree even in its sign, so the bands alone don't settle it.", "The highest power factor is sought among the dopings of 10¹⁷ to 10²¹ per cm³ that give the coefficient the carriers' own sign, and leave the Fermi level within 0.5 eV of the overlap. At 300, 600 and 900 K it is still rising at one of those limits. At 300 and 600 K its coefficient is under 100 μV/K in size, so the carriers' own conduction of heat would leave a poor thermoelectric.", "The remaining notes are on the crystal's structure and ground state.", "The ground state's bands, in r²SCAN+rVV10, touch or overlap only slightly, and that functional can close a real gap."]}, "run_times": {"this_property": ["r²SCAN single point, 3 runs (6 atoms): from 7 s (75 k-points) to 17 s (726 k-points) on 4 vCPUs (AMD EPYC), summing to 33 s.", "r²SCAN single point with band energies, 2 runs (6 atoms, 324 k-points): 11 s (bands at 8 k-points) and 20 s (bands at 114 k-points) on 4 vCPUs (AMD EPYC).", "r²SCAN single point with band energies (6 atoms, 324 k-points, bands at 330 k-points): 9 s on 16 vCPUs (AMD EPYC).", "r²SCAN+SOC single point with band energies, 4 runs (6 atoms, 405 k-points): from 12 s (bands at 30 k-points) to 23 s (bands at 131 k-points) on 16 vCPUs (AMD EPYC), summing to 70 s.", "r²SCAN+SOC single point with band energies (6 atoms, 405 k-points, bands at 216 k-points): 3.9 min on 4 vCPUs (Intel Xeon).", "BoltzTraP2, band interpolation and Boltzmann transport, 4 runs (6 atoms, 7 bands): from 29 s to 47 s (both of those: 480 irreducible k-points) on 4 vCPUs (AMD EPYC), summing to 2.6 min.", "BoltzTraP2, band interpolation and search for valleys (6 atoms, 7 bands, 270 irreducible k-points): 16 s on 4 vCPUs (Intel Xeon).", "Together these used 52 vCPU-minutes."]}}